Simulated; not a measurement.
{"formula": "GaNbO4", "space_group": "Pnc2", "property": "Seebeck coefficient against doping and temperature", "of": {"carriers": "electrons"}, "method": {"name": "Boltzmann equation at a constant relaxation time, on r²SCAN's bands with spin–orbit coupling", "program": "The DFT code and BoltzTraP2 26.3.1", "known_error": "In our only tests with gaps over 1 eV in r²SCAN, on three oxides and TiCoSb, whose gaps reach 2.2 eV, it fell short of all 14 measured coefficients, typically by a third."}, "notes": ["BoltzTraP2 interpolated the bands from 260 k-points that symmetry leaves distinct, and misses further points near the edges by about 1 meV.", "Each mass is that of one parabolic band with as many electrons and the same conductivity or Seebeck coefficient.", "The values without an axis are for grains of all orientations side by side.", "While one sign of carrier conducts, the coefficient depends on how the relaxation time changes with energy, and not on its length. The second set of values has scattering in proportion to the density of states, which in doped crystals missed measurements by more, nearly always falling short, and sometimes had the wrong sign.", "Doping only moves the Fermi level in the static crystal's bands, which is crude at 10²¹ per cm³. Phonon drag and polarons are left out, and whether the crystal can be so doped or so heated isn't calculated.", "The remaining notes are on the crystal's structure and ground state.", "In a wide-gap oxide of Ti, V, Nb, Ta, Mo or W, the gap in r²SCAN is typically 0 to 15% below the measured edge of absorption, by our tests."], "caution": "Some of these results are doubtful; see the notes after them.", "structure": {"cell": {"a": 4.913, "b": 4.657, "c": 5.58}, "sites": [["Ga", "2a", 0, 0, 0], ["Nb", "2b", 0.5, 0, 0.3658], ["O", "4c", 0.1809, 0.2295, 0.2783], ["O", "4c", 0.3248, 0.7241, 0.5569]], "relaxed_in": "r²SCAN", "starting_structure": "a calculated one from the Alexandria database"}, "values": {"net_doping_per_cm3": [1e+18, 1e+19, 1e+20, 1e+21], "seebeck_coefficient_microvolt_per_K": {"300 K": [-764, -566, -370, -189], "600 K": [-845, -646, -448, -252], "900 K": [-875, -677, -478, -280]}, "seebeck_coefficient_with_scattering_by_density_of_states_microvolt_per_K": {"300 K": [-664, -466, -272, -104], "600 K": [-784, -586, -389, -200], "900 K": [-855, -657, -459, -267]}, "seebeck_coefficient_by_axis_microvolt_per_K": {"a": {"300 K": [-744, -546, -350, -171], "600 K": [-824, -626, -427, -231], "900 K": [-856, -658, -460, -261]}, "b": {"300 K": [-778, -580, -383, -196], "600 K": [-848, -650, -452, -254], "900 K": [-876, -678, -479, -280]}, "c": {"300 K": [-787, -589, -393, -212], "600 K": [-873, -675, -477, -280], "900 K": [-897, -699, -500, -301]}}, "conductivity_over_relaxation_time_1e18_per_ohm_m_s": {"300 K": [0.008, 0.08, 0.79, 7.1], "600 K": [0.0051, 0.051, 0.51, 4.8], "900 K": [0.0037, 0.037, 0.37, 3.6]}, "conductivity_over_relaxation_time_by_axis_1e18_per_ohm_m_s": {"a": {"300 K": [0.012, 0.12, 1.1, 9.6], "600 K": [0.0063, 0.063, 0.62, 5.7], "900 K": [0.0042, 0.042, 0.41, 3.9]}, "b": {"300 K": [0.0073, 0.073, 0.73, 6.9], "600 K": [0.005, 0.05, 0.5, 4.7], "900 K": [0.0037, 0.037, 0.37, 3.5]}, "c": {"300 K": [0.0051, 0.051, 0.51, 4.9], "600 K": [0.0041, 0.041, 0.4, 3.9], "900 K": [0.0033, 0.033, 0.33, 3.3]}}, "fermi_level_above_the_conduction_band_bottom_eV": {"300 K": [-0.16, -0.1, -0.04, 0.03], "600 K": [-0.4, -0.28, -0.16, -0.03], "900 K": [-0.65, -0.47, -0.29, -0.11]}, "conductivity_mass_in_electron_masses": {"300 K": [3.5, 3.5, 3.6, 4.0], "600 K": [5.5, 5.5, 5.6, 5.9], "900 K": [7.6, 7.6, 7.6, 7.9]}, "seebeck_mass_in_electron_masses": {"300 K": [8.1, 8.1, 8.2, 8.7], "600 K": [7.6, 7.6, 7.6, 7.4], "900 K": [6.4, 6.4, 6.4, 6.2]}, "highest_power_factor_over_relaxation_time_1e10_W_per_m_K2_s": {"300 K": 25, "600 K": 30, "900 K": 28}, "doping_at_that_power_factor_per_cm3": {"300 K": 1e+21, "600 K": 1e+21, "900 K": 1e+21}, "seebeck_coefficient_at_that_power_factor_microvolt_per_K": {"300 K": -189, "600 K": -252, "900 K": -280}, "gap_of_these_bands_eV": 3.56}, "ground_state": {"method": "r²SCAN", "program": "dft", "energy_above_hull_meV_per_atom": 22, "magnetic_order": "none"}, "notes_on_the_results": {"notes": ["The bands have a gap of 3.56 eV, against a gap of 3.60 eV without spin–orbit coupling.", "Within 0.3 eV of their bottom, the conduction bands have minima at a point near k = (0.31, 0.13, 0.5) (4 valleys, in one spin–orbit branch), at the zone-boundary point k = (0.5, 0, 0) (one valley, in one spin–orbit branch, 0.06 eV higher), at the zone-boundary point k = (0, 0, 0.5) (one valley, 0.08 eV higher), at a point near k = (0, 0.35, 0) (2 valleys, in one spin–orbit branch, 0.10 eV higher) and further off at other points. Here k is in the reciprocal axes of the conventional cell. Valleys with a barrier of under 15 meV between them count as one. Where the coupling parts the spins, a valley that is named for a point may lie beside it.", "The highest power factor is sought among the dopings of 10¹⁷ to 10²¹ per cm³ that give the coefficient the carriers' own sign, and leave the Fermi level within 0.5 eV of the gap. At 300, 600 and 900 K it is still rising at one of those limits.", "The remaining notes are on the crystal's structure and ground state.", "The crystal lies 22 meV per atom above another structure of this formula, one from the Materials Project in space group C2/m."]}, "run_times": {"this_property": ["r²SCAN+SOC single point with band energies, 2 runs (12 atoms, 72 k-points): 14 s (bands at 63 k-points) and 36 s (bands at 237 k-points) on 16 vCPUs (AMD EPYC).", "BoltzTraP2, band interpolation and Boltzmann transport (12 atoms, 26 bands, 260 irreducible k-points): 9 s on 4 vCPUs (Intel Xeon).", "BoltzTraP2, band interpolation and search for valleys (12 atoms, 26 bands, 260 irreducible k-points): 3 s on 4 vCPUs (Intel Xeon).", "Together these used 14 vCPU-minutes."]}}